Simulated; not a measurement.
{"material": "amorphous Mo₇₂Al₂₈", "nominal_atomic_percent": {"Al": 28.0, "Mo": 72.0}, "how_its_cells_were_made": "The learned potential PET-MAD-S 1.6 cooled 6 melts of about 100 atoms (starting temperature 2300 to 2600 K) at 26 to 87 K/ps, with its pressure corrected to DFT's, to 45% of their starting temperature, and then to 300 K in a few ps. VASP, in r²SCAN at one k-point, without spin, then relaxed each glass's atoms and volume at 0 K. So fast a quench leaves more disorder than a real glass has, and the composition may really crystallise or unmix.", "cell": "Number 2 of 6. One cell's values scatter about the glass's.", "atoms_in_the_cell": {"Al": 28, "Mo": 72}, "structure": {"method": "A learned potential's quench, relaxed in r²SCAN by VASP.", "cubic_cell_side_angstrom": 11.629, "positions_angstrom": {"Al": [[4.71, 7.81, 1.04], [4.2, 0.18, 8.82], [6.07, 10.85, 7.15], [2.96, 3.92, 2.85], [1.24, 3.15, 0.2], [3.96, 11.61, 3.75], [0.6, 8.75, 5.41], [0.03, 5.46, 11.17], [7.16, 7.68, 4.74], [1.39, 11.42, 4.56], [8.92, 1.18, 9.52], [4.88, 4.25, 9.71], [9.28, 0.72, 4.95], [4.85, 7.27, 3.71], [1.12, 2.16, 9.36], [0.3, 8.4, 2.09], [10.31, 3.77, 3.49], [8.26, 11.1, 2.75], [4.99, 1.61, 6.39], [1.13, 4.42, 4.64], [6.48, 4.91, 4.56], [7.88, 4.57, 1.69], [10.28, 10.32, 1.19], [5.02, 9.17, 5.47], [11.04, 0.92, 11.48], [8.52, 3.78, 8.25], [8.64, 8.34, 0.35], [5.12, 0.39, 11.27]], "Mo": [[4.06, 6.76, 10.18], [2.03, 10.17, 8.52], [6.86, 10.74, 9.65], [1.58, 0.92, 7.11], [7.23, 8.45, 7.32], [2.69, 2.15, 4.86], [6.54, 10.01, 0.63], [3.98, 9.54, 10.62], [3.48, 11.05, 6.29], [5.3, 6.64, 6.34], [11.44, 11.53, 9.05], [3.54, 5.71, 7.8], [10.44, 4.68, 6.16], [7.67, 1.27, 7.12], [6.04, 3.92, 7.15], [4.75, 8.69, 8.25], [10.67, 5.86, 8.7], [0.66, 5.22, 2.06], [6.56, 8.07, 10.42], [3.24, 1.53, 1.58], [2.6, 6.7, 2.57], [5.61, 2.93, 0.71], [3.4, 2.87, 7.95], [11.3, 8.79, 8.34], [10.3, 1.81, 7.34], [5.89, 0.62, 2.1], [8.05, 5.87, 6.57], [9.46, 10.3, 10.35], [1.72, 7.58, 9.31], [3.96, 4.28, 5.47], [10.2, 3.44, 0.82], [3.37, 4.94, 0.38], [6.12, 5.62, 11.57], [8.09, 10.05, 5.3], [0.83, 9.85, 11.15], [6.52, 6.0, 8.84], [1.18, 11.28, 1.84], [3.51, 2.38, 10.65], [7.11, 7.11, 1.96], [8.88, 7.91, 9.13], [6.18, 1.98, 9.28], [2.7, 8.47, 6.8], [2.68, 6.63, 5.17], [8.33, 3.19, 5.46], [9.75, 7.85, 6.07], [8.95, 10.57, 7.79], [10.77, 10.27, 3.84], [5.95, 9.65, 3.1], [11.11, 10.93, 6.51], [1.99, 4.71, 9.59], [0.74, 6.39, 6.86], [9.96, 6.28, 1.56], [5.15, 5.09, 2.3], [11.3, 6.61, 4.1], [10.93, 7.9, 10.93], [6.6, 0.44, 4.73], [2.29, 0.19, 10.81], [2.09, 7.47, 0.25], [1.09, 3.74, 7.19], [10.37, 1.11, 2.44], [0.88, 2.42, 2.71], [8.82, 5.77, 10.82], [7.97, 0.95, 0.39], [7.96, 2.25, 2.97], [5.2, 2.58, 3.72], [9.06, 8.53, 3.11], [3.63, 10.36, 1.4], [11.52, 2.03, 5.16], [7.79, 3.26, 10.9], [10.59, 3.42, 9.89], [8.89, 5.89, 4.04], [2.67, 9.17, 3.55]]}}, "density": {"method": "The volume that VASP's r²SCAN gave after the learned potential's quench.", "known_error": "Against 31 measured amorphous metals it was 3% high on average, and its root-mean-square error in a change was 9%.", "g_per_cm3": 8.09}, "resistivity": {"method": "Calculated by the Kubo–Greenwood formula, in r²SCAN without spin, by our plane-wave PAW DFT code, at 500 eV on a shifted 3×3×3 mesh. The formula's delta function is broadened to a half-width of 0.1 eV at 1/e of its height. The conductivity is averaged over the axes. The structure is VASP's relaxed one, with no thermal motion, so the temperature enters only by the Fermi function. Spin–orbit coupling, localisation beyond the cell, and a real sample's impurities, voids and surfaces are left out.", "known_error": "It narrowly missed our bar on 93 measured amorphous metals with under 40% of Mn, Fe and Co. It was about 10% low on average, and the root-mean-square error of the logarithm was 26% (32% among films), against 53% for one constant. By a split made afterwards, the 71 that are based on transition metals give 21% against 28%, with 83% of clearly different pairs in the right order, where our bar is 85%. All ten that measure over 300 µΩ cm came out at 0.4 to 0.7 of that. Only one of the 93 held nitrogen, and none was a boride or phosphide of an early transition metal.", "cautions": ["Some of these results are doubtful; see the notes after them."], "at_300_k_microohm_cm": 159.0, "at_other_broadenings_microohm_cm": {"0.05 eV": 171.0, "0.2 eV": 150.0, "0.4 eV": 140.0}, "notes_on_the_results": {"cautions": ["In this cell, the program found no broadening at which the conductivity is level at 300 K.", "Among the checked alloys that were calculated at 100 to 200 µΩ cm, one constant did as well as this method (22%), so a small difference from another such alloy may not be real."]}}, "density_of_states": {"method": "Our sums over the same levels, in r²SCAN without spin, by our plane-wave PAW DFT code, each broadened by exp(−x²/s²) with s = 0.15 eV, and counting both spins.", "known_error": "It wasn't checked against measurements. A measured Sommerfeld coefficient is larger than the bare one, by the electrons' coupling to vibrations and spins.", "at_the_fermi_level_per_ev_and_atom": 0.63}, "run_times": ["r²SCAN ground state and Kubo–Greenwood sums in our DFT code (100 atoms): 180 s on 16 vCPUs (AMD EPYC)."]}